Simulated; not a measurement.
{"formula": "HgZn3Te4", "space_group": "Pmn2_1", "property": "point defect", "of": {"defect": "interstitial H"}, "method": {"name": "DD-RSH-CAM supercell at one k-point, with the atoms held where r²SCAN+rVV10 left them after a search in PBEsol, and corrected for its size", "program": "VASP 6.6.1, with our DFT code for the band gap and the permittivities, and pydefect 0.10.1 for the correction", "known_error": "Hydrogen's levels were 0.13 eV from measured ones on average in eight semiconductors."}, "notes": ["Charges from +1 to −1 were calculated, in a supercell of 48 atoms whose images lie 10.4 Å apart. There, at one mean-value k-point, away from Γ, VASP relaxed eleven defect structures with PBEsol, and then, with r²SCAN+rVV10, the best at each charge that the defect held. A relaxation stops, often at its first step in the second functional, once it is predicted to gain under 4 meV more in the first or 8 meV in the second, and that gain is counted. One that runs out of steps may have up to 50 meV left. The size correction (after Kumagai and Oba) uses a static permittivity of 11.6 to 12.3 by axis.", "Only its likeliest places were calculated, so a lower one may have been missed. Only the nearest neighbours are listed, so longer bonds may be left out.", "The remaining notes are on the crystal's structure and ground state.", "Without spin–orbit coupling, a narrow gap in r²SCAN+rVV10 of a compound of Sb, Te, Hg or Tl can be too wide as well as too narrow.", "With spin–orbit coupling a gap in r²SCAN+rVV10 is usually too narrow, so it needn't be nearer the real one than the gap without."], "structure": {"cell": {"a": 8.719, "b": 7.549, "c": 7.193}, "sites": [["Hg", "2a", 0, 0.1658, 0], ["Zn", "2a", 0, 0.8273, 0.4953], ["Zn", "4b", 0.2496, 0.335, 0.4935], ["Te", "2a", 0, 0.1617, 0.3906], ["Te", "2a", 0, 0.8155, 0.8617], ["Te", "4b", 0.2388, 0.6594, 0.3604]], "relaxed_in": "r²SCAN+rVV10", "starting_structure": "a calculated one from the Alexandria database"}, "values": {"host_band_gap_eV": 2.04, "stable_charges": [1, -1], "transition_levels": [{"charges": "+1/-1", "above_valence_band_eV": 1.07, "below_conduction_band_eV": 0.98}]}, "ground_state": {"method": "r²SCAN+rVV10", "program": "our DFT code", "energy_above_hull_meV_per_atom": 9, "magnetic_order": "none"}, "notes_on_the_results": {"notes": ["VASP then ran DD-RSH-CAM on three of the defect's structures and on the perfect cell, with the atoms held. Those are the states that were stable in r²SCAN or might become so, and the hybrid hasn't tested any other charge. The valence-band top is the perfect cell's highest level, moved by r²SCAN's step from its k-point to the true top, and the gap of 2.0 eV is DD-RSH-CAM's by our DFT code. These values leave out spin–orbit coupling, which narrows the ground state's gap by 0.25 eV. DD-RSH-CAM's share of exact exchange falls from 100% at short range to 12% at long range, which is the inverse of the crystal's electronic permittivity, and is half way between at 0.4 Å.", "As the Fermi level rises through the gap, the defect's charge goes from +1 to −1. (+1/−1) lies 1.07 eV above the valence-band top and 0.98 eV below the conduction-band bottom. It takes more than one electron at once (negative U), and there the charge 0 lies 0.58 eV higher.", "Counting from the valence-band top, the study from r²SCAN+rVV10's energies, in HSE06's gap of 1.6 eV, has (+1/−1) at 0.81 eV. That puts (+1/−1) 0.83 eV below HSE06's conduction-band bottom.", "At a charge of +1, it has 1 Te at 1.69 Å and 1 Zn at 2.04 Å. At a charge of −1, it has 1 Zn at 1.59 Å, and one Zn atom has moved 1.3 Å towards it."]}, "run_times": {"this_property": ["Our DFT code, r²SCAN DFPT permittivity and Born charges with their ground state (16 atoms, 48 k-points, 180-point k-mesh for the density and further k-points of its own for the field's response): 12 s on one H100 GPU.", "Our DFT code, RPA@r²SCAN dielectric matrix at one q-point with its ground state (16 atoms, 2 k-points, 1,975 empty bands, 150 eV screening cutoff): 93 s on 16 vCPUs (AMD EPYC).", "Our DFT code, DD-RSH-CAM single point (16 atoms, 36 k-points): 2.2 min on 32 vCPUs (Intel Xeon).", "Our DFT code, DD-RSH-CAM's screened stand-in single point with band energies (16 atoms, 36 k-points, bands at 2 k-points): 2.9 min on 32 vCPUs (Intel Xeon).", "Our DFT code, r²SCAN single point, 2 runs (16 atoms): 12 s (24 k-points) and 52 s (96 k-points) on 4 vCPUs.", "Our DFT code, r²SCAN single point with band energies (16 atoms, 24 k-points, bands at 54 k-points): 18 s on 16 vCPUs (AMD EPYC).", "Our DFT code, r²SCAN single point with band energies, 2 runs (16 atoms): 21 s (54 k-points, bands at 4 k-points) and 34 s (24 k-points, bands at 9 k-points) on 4 vCPUs.", "Our DFT code, HSE06 single point with band energies (16 atoms, 36 k-points, bands at 2 k-points): 2.8 min on 32 vCPUs (AMD EPYC).", "Our DFT code, r²SCAN DFPT Γ-point phonons, permittivity and Born charges with their ground state (16 atoms, 48 k-points, 180-point k-mesh for the density and further k-points of its own for the field's response): 13 min on 16 vCPUs (Intel Xeon).", "pydefect, finite-size charge corrections, 18 runs: 2 to 5 s each on 4 vCPUs (AMD EPYC), summing to 54 s.", "Its runs, timed or not, include those on the perfect crystal, and the semilocal search for the defect's structures."]}}